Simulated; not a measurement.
{"formula": "La2MgZnSe5", "space_group": "Cmc2_1", "property": "band gap", "method": {"name": "HSE06, without phonons or spin–orbit coupling, but for the values that name the coupling", "program": "dft", "known_error": "In our tests on 150 semiconductors to which it gave 1 to 4 eV, HSE06 missed the measured gap by 0.3 eV on average, and was up to about 1 eV too narrow in ionic ones."}, "notes": ["HSE06's band edges were sought on its k-mesh, at points where the ground state's bands lie at or near their edges, and where its own levels pointed to a narrower gap. So a place that symmetry doesn't fix is usually taken from those bands, and is only rough.", "In our tests on 16 gaps under 4 eV, HSE06 with the coupling was 0.2 eV narrower than measured on average, and it can be 1 eV narrower in an ionic crystal.", "Coordinates of k are in the reciprocal axes of the conventional cell."], "structure": {"cell": {"a": 4.119, "b": 17.619, "c": 12.137}, "sites": [["La", "4a", 0, 0.1149, 0], ["La", "4a", 0, 0.1319, 0.3837], ["Mg", "4a", 0, 0.2036, 0.6749], ["Zn", "4a", 0, 0.4423, 0.2339], ["Se", "4a", 0, 0.0483, 0.63], ["Se", "4a", 0, 0.2882, 0.0246], ["Se", "4a", 0, 0.3115, 0.33], ["Se", "4a", 0, 0.3544, 0.6871], ["Se", "4a", 0, 0.4969, 0.9118]], "relaxed_in": "r²SCAN", "starting_structure": "a calculated one from the Alexandria database"}, "values": {"band_gap_eV": 1.72, "gap_type": "indirect", "valence_top_at": "Γ", "conduction_bottom_at": "zone-boundary point k = (0, 1, 0)", "least_direct_gap_eV": 1.95, "least_direct_gap_at": "near k = (0, 0.5, 0)", "band_gap_with_spin_orbit_eV": 1.64}, "ground_state": {"method": "r²SCAN", "program": "dft", "energy_above_hull_meV_per_atom": 17, "band_gap_eV": 1.37, "magnetic_order": "none"}, "notes_on_the_results": {"notes": ["The gap with spin–orbit coupling is HSE06's, less the 0.08 eV that the coupling takes from the gap in r²SCAN on this structure."]}, "run_times": {"this_property": ["HSE06 single point with band energies (18 atoms, 60 k-points, bands at 3 k-points): 77 s on 32 vCPUs (AMD EPYC).", "r²SCAN+SOC single point with band energies (18 atoms, 24 k-points, with a search for the band edges over many further k-points): 2.3 min on 16 vCPUs (AMD EPYC).", "Together these used 77 vCPU-minutes.", "Of these, the runs added for a study of the band edges with spin–orbit coupling (methods run: r²SCAN+SOC) used 36 vCPU-minutes.", "A calculation may also rest on runs that weren't added for it."]}}